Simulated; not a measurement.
{"formula": "CaBiInCl6", "space_group": "P-31c", "property": "orbital make-up of the electronic states", "method": {"name": "r²SCAN+rVV10, with Löwdin's projections of the states", "program": "our DFT code", "known_error": "In our tests on 61 crystals, our DFT code and VASP agreed within 0.05 eV on a centre and 1 point on a share nine times in ten, but another choice of orbitals often changes a share by 10 to 60% of itself, and typically moves a centre by 0.1 eV, or by 0.3 for an early metal's d and 0.7 for a metal's p."}, "notes": ["Our DFT code projects the states on free atoms' orbitals, made orthogonal by Löwdin's method, and our own script averages over energy, so counts and shares are approximate.", "A shell's centre is the mean energy of the middle 80% of its filled states, over all its element's atoms, and its marks are the means around their 10% and 90% points. Its count includes its share of the bonds, so a formally empty shell has one too.", "Energies are from the valence-band top, and states are counted down to −17 eV. A shell may have gaps between its marks, so its centre is a mean and needn't be a level. Weight in a distant band can pull a mark far out, and the centre too.", "The shares of the highest filled and the lowest empty state are means over any states that are degenerate with them. Those within 0.3 eV can differ, since a flatter band nearby can outweigh that state.", "The rest of the states lies in shells that aren't named, such as most elements' outer s, or in no orbital, as between the atoms. Most metals' empty p shells aren't projected on, so their neighbours' counts and shares take in part of that weight.", "The empty d shell of Ca is projected on for the shares, and not for the counts.", "The d shell of Ca is wide enough to take in part of the neighbours' states, so its weight in the filled states can be too high.", "These states are calculated without spin–orbit coupling, which would split Bi 6p and In 5p.", "The remaining notes are on the crystal's structure and ground state.", "Without spin–orbit coupling, the gap in r²SCAN+rVV10 of a compound of Pb, Bi or Po can be far wider than the real one, as it is in PbTe and Bi₂Te₃.", "With spin–orbit coupling a gap in r²SCAN+rVV10 is usually too narrow, so it needn't be nearer the real one than the gap without."], "values": {"filled_shells": {"Bi 6s": {"electrons_per_atom": 2.0, "centre_eV": -9.81, "lower_mark_eV": -13.8, "upper_mark_eV": -2.5}, "Bi 6p": {"electrons_per_atom": 1.8, "centre_eV": null, "lower_mark_eV": null, "upper_mark_eV": -3.6}, "In 5s": {"electrons_per_atom": 2.0, "centre_eV": -1.76, "lower_mark_eV": -4.6, "upper_mark_eV": -0.2}, "In 5p": {"electrons_per_atom": 0.7, "centre_eV": null, "lower_mark_eV": null, "upper_mark_eV": -2.4}, "Cl 3p": {"electrons_per_atom": 5.5, "centre_eV": -2.74, "lower_mark_eV": -4.2, "upper_mark_eV": -1.8}}, "shares_within_0.3_eV_of_the_valence_band_top_percent": {"In 5s": 53, "Cl 3p": 39, "Ca 3d": 2, "Bi 6p": 2, "Bi 6s": 1, "the rest": 3}, "shares_within_0.3_eV_of_the_conduction_band_bottom_percent": {"Bi 6p": 54, "Cl 3p": 17, "In 5p": 16, "Ca 3d": 1, "the rest": 11}, "shares_of_the_highest_filled_state_percent": {"Cl 3p": 47, "In 5s": 44, "Bi 6s": 6, "Ca 3d": 1, "the rest": 3}, "shares_of_the_lowest_empty_state_percent": {"Bi 6p": 50, "In 5p": 21, "Cl 3p": 15, "Ca 3d": 1, "the rest": 13}}, "structure": {"cell": {"a": 7.107, "c": 12.985}, "sites": [["Ca", "2c", "1/3", "2/3", 0.25], ["Bi", "2d", "2/3", "1/3", 0.25], ["In", "2b", 0, 0, 0], ["Cl", "12i", 0.0013, 0.3703, 0.6314]], "relaxed_in": "r²SCAN+rVV10", "starting_structure": "a calculated one from the Alexandria database"}, "ground_state": {"method": "r²SCAN+rVV10", "program": "our DFT code", "energy_above_hull_meV_per_atom": 84, "magnetic_order": "none"}, "notes_on_the_results": {"notes": ["Part of Bi 6p lies far down, among the s bands, which pull its lower mark down to −15.0 eV, and can pull its centre too, which comes out at −5.52 eV, so neither is given as a value.", "Part of In 5p lies far down, among the s bands, which pull its lower mark down to −15.1 eV, and can pull its centre too, which comes out at −5.63 eV, so neither is given as a value."]}, "run_times": {"this_property": ["Our DFT code, r²SCAN+rVV10 single point with density of states, 2 runs (18 atoms, 48 k-points, 405-point k-mesh for the density of states): 22 to 54 s each on 16 vCPUs.", "Of these, the runs added for the analysis of the shells (methods run: r²SCAN+rVV10) used 14 vCPU-minutes.", "Of these, the runs added for the analysis of the band edges (methods run: r²SCAN+rVV10) used 5.9 vCPU-minutes.", "A calculation may also rest on runs that weren't added for it."]}}